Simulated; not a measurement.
{"material": "NbAu₂ on GaAs(001)", "family": "metallic compounds on III–V and II–VI semiconductors", "design": {"semiconductor": "GaAs", "face": "(001)", "contact": "NbAu2"}, "name": "NbAu₂ on GaAs(001)", "semiconductor": "GaAs", "semiconductor_face": "(001)", "contact": "NbAu2", "contact_structure": "relaxed from COD 1510446", "contact_space_group": "P6/mmm", "spin": "none, so any magnetic order is left out", "terminating_element": null, "segregated_element": null, "method": "Periodic cells of alternating semiconductor and contact, each with two interfaces and its own orientation of the contact, which takes the strain. The learned potential PET-MAD chose each cell's endings and arrangement. Our DFT code then relaxed all but the semiconductor's middle in r²SCAN (PAW, 480 eV). A barrier joins r²SCAN's Fermi level to the bulk's HSE06 band edges through the electrostatic potential in that middle, with spin–orbit coupling in the valence edge. It and the interface energy are means of the cell's two interfaces. The interface energy is against the bulk semiconductor and the strained contact, whose strain energy is the learned potential's, at the chemical potentials given, which are in the middle of any range that is left free, and against the pure element for any added atoms. That with no reservoir has each cell at the potentials that favour it least, of those that the two crystals allow. A relaxation has settled once its forces are under 0.12 eV/Å and the next step promises under 0.03 eV, or once they are under 0.35 eV/Å and two steps have gained under 0.03 eV.", "check_against_measurements": {"summary": "This method failed its comparison with measurements on such contacts. Against 47 published barriers of cleanly laid contacts on III–V crystals, nearly all pure metals and two on an antimony-covered face, it was 0.30 eV off (root mean square), and 0.19 eV too low on average. The difference between two contacts on one crystal was 0.22 eV off, which is worse than the 0.17 eV of predicting none, though the difference between two semiconductors under one metal did beat that. These compounds, the ordered alloys and interface energies are unchecked. So these values are this method's, and aren't known to be a real contact's.", "properties": {}}, "notes": ["arsenic's chemical potential is against its layers as r²SCAN relaxed them, which lie much further apart than in grey arsenic", "every interface is clean and at 0 K; the search lets the outer 3 to 4 Å of each crystal mix, which for a reactive metal can take up most or all of the contact, as that may be only 11 Å thick", "the search is short and can miss the lowest arrangement, and the barriers have no image lowering or band bending", "the k-mesh is shifted to leave out the zone's centre, so states at a band's very edge aren't sampled; a negative barrier means that the Fermi level lies in the band, and its size is rough", "VASP supplied the band edges' small steps from the k-mesh to the true extrema, and the spin–orbit shift"], "caution": "Some of these results are doubtful; see the notes after them.", "electron_barrier_eV": 0.71, "hole_barrier_eV": 0.52, "hse06_band_gap_eV": 1.23, "interface_energy_J_per_m2": 1.13, "interface_energy_with_no_reservoir_J_per_m2": 1.4, "values_are": "means over the cells", "cells_without_a_result": 0, "barrier_standard_error_eV": 0.07, "barrier_standard_error_is": "from the 0.14 eV by which such a contact's cells usually scatter", "chemical_potentials_against_the_elements_eV": {"Ga": -0.45, "As": -0.45, "Nb": -0.25, "Au": -0.13}, "cells": [{"contact_face": "(10-10)", "contact_strains_percent": [3.4, 1.4], "area_angstrom2": 80.4, "formula": "As35Au45Ga38Nb18", "electron_barrier_eV": 0.77, "hole_barrier_eV": 0.46, "interface_energy_J_per_m2": 1.14, "rough_electron_barriers_at_the_semiconductors_upper_and_lower_faces_from_the_field_in_its_middle_eV": [0.85, 0.69], "k_mesh": [6, 2, 1], "largest_force_eV_per_angstrom": 0.065, "relaxation_settled": true, "thickest_mixed_layer_angstrom": 0.0, "contact_atoms": 63, "contact_atoms_over_3.6_angstrom_from_the_semiconductors": 39, "structure_from_the_learned_potential": {"lattice_angstrom": [[4.01, 4.01, 0.0], [-12.029, 8.019, 0.0], [-2.021, 1.893, 34.822]], "species": ["Nb", "Nb", "Nb", "Nb", "Nb", "Nb", "Au", "Au", "Au", "Au", "Au", "Au", "Au", "Au", "Au", "Ga", "Ga", "Ga", "Ga", "Ga", "As", "As", "As", "As", "As", "Ga", "Ga", "Ga", "Ga", "Ga", "As", "As", "As", "As", "As", "Ga", "Ga", "Ga", "Ga", "Ga", "As", "As", "As", "As", "As", "Ga", "Ga", "Ga", "Ga", "Ga", "As", "As", "As", "As", "As", "Ga", "Ga", "Ga", "Ga", "Ga", "As", "As", "As", "As", "As", "Ga", "Ga", "Ga", "Ga", "Ga", "As", "As", "As", "As", "As", "Ga", "Ga", "Ga", "Ga", "Ga", "As", "As", "As", "As", "As", "Ga", "Ga", "Ga", "Au", "Au", "Au", "Au", "Au", "Au", "Au", "Au", "Au", "Au", "Au", "Au", "Nb", "Nb", "Nb", "Nb", "Nb", "Nb", "Au", "Au", "Au", "Au", "Au", "Au", "Au", "Au", "Au", "Au", "Au", "Au", "Nb", "Nb", "Nb", "Nb", "Nb", "Nb", "Au", "Au", "Au", "Au", "Au", "Au", "Au", "Au", "Au", "Au", "Au", "Au"], "cartesian_positions_angstrom": [[-3.054, 2.989, -13.6], [-1.155, 5.06, -13.548], [-7.652, 11.711, -13.501], [-4.549, 8.45, -13.445], [-9.719, 9.687, -13.467], [-6.464, 6.444, -13.424], [-9.076, 7.071, -12.012], [-7.112, 9.118, -11.96], [-3.753, 6.174, -11.89], [-0.325, 2.023, -11.893], [-5.119, 3.466, -11.851], [0.927, 4.776, -11.8], [-2.232, 3.941, -11.166], [3.083, 3.135, -11.063], [-7.321, 5.019, -10.958], [-5.834, 7.11, -10.795], [-10.338, 9.01, -10.787], [-2.228, 6.122, -9.803], [-5.892, 9.98, -9.81], [-1.699, 1.903, -9.715], [-6.098, 4.188, -8.613], [2.089, 3.816, -8.597], [-10.073, 8.039, -8.54], [-5.958, 7.948, -8.495], [-2.005, 4.026, -8.408], [-8.027, 8.028, -7.148], [-4.104, 4.034, -7.119], [0.096, 4.0, -7.115], [-3.964, 8.001, -7.056], [3.991, 4.002, -7.067], [0.008, 2.006, -5.674], [-8.03, 6.029, -5.692], [-8.01, 10.005, -5.68], [0.0, 6.02, -5.707], [-4.015, 6.002, -5.658], [-6.015, 10.024, -4.253], [-2.005, 6.015, -4.253], [-6.015, 6.015, -4.253], [2.005, 2.005, -4.253], [-2.005, 2.005, -4.253], [-10.024, 8.019, -2.835], [-6.015, 4.01, -2.835], [-6.015, 8.019, -2.835], [2.005, 4.01, -2.835], [-2.005, 4.01, -2.835], [-4.01, 8.019, -1.418], [0.0, 4.01, -1.418], [-4.01, 4.01, -1.418], [-8.019, 8.019, -1.418], [0.0, 0.0, -1.418], [-8.019, 6.015, 0.0], [0.0, 6.015, 0.0], [-4.01, 6.015, 0.0], [-8.019, 10.024, 0.0], [0.0, 2.005, 0.0], [-2.005, 6.015, 1.418], [2.005, 2.005, 1.418], [-2.005, 2.005, 1.418], [-6.015, 6.015, 1.418], [-6.015, 10.024, 1.418], [-2.005, 8.019, 2.835], [2.005, 4.01, 2.835], [-2.005, 4.01, 2.835], [-6.015, 8.019, 2.835], [-10.024, 8.019, 2.835], [0.0, 4.01, 4.253], [-8.019, 8.019, 4.253], [0.0, 0.0, 4.253], [-4.01, 4.01, 4.253], [-4.01, 8.019, 4.253], [0.012, 6.008, 5.652], [-8.017, 10.043, 5.689], [0.016, 1.997, 5.667], [-4.0, 6.0, 5.695], [-8.043, 6.022, 5.677], [-6.033, 6.106, 7.081], [-6.026, 10.086, 7.128], [-1.997, 1.978, 7.066], [-1.961, 5.872, 7.095], [2.008, 2.068, 7.124], [-2.094, 7.988, 8.373], [-9.901, 8.093, 8.59], [-6.247, 8.088, 8.583], [1.839, 4.056, 8.562], [-1.753, 3.876, 8.599], [-3.93, 4.045, 9.536], [-0.043, 0.278, 9.728], [-4.216, 8.102, 9.857], [-8.106, 8.242, 10.47], [-6.33, 10.49, 10.921], [-0.8, 2.719, 10.926], [1.276, 4.601, 11.073], [-2.03, 7.925, 11.165], [-4.068, 5.933, 11.221], [-8.909, 10.722, 12.076], [-7.94, 5.71, 12.133], [-11.066, 8.938, 12.134], [-5.983, 7.738, 12.228], [-3.44, 3.228, 12.091], [-1.402, 5.25, 12.154], [-8.498, 8.249, 13.582], [0.376, 3.496, 13.533], [-1.664, 1.505, 13.531], [-6.48, 10.26, 13.668], [-5.231, 5.056, 13.643], [-3.199, 7.078, 13.648], [-7.797, 5.629, 14.88], [-11.116, 8.932, 14.867], [-2.443, 4.265, 14.632], [-5.779, 7.622, 14.946], [-9.127, 10.957, 14.822], [-0.433, 6.284, 14.676], [-2.071, 7.927, 16.14], [-9.478, 7.26, 16.213], [-0.797, 2.64, 16.083], [-4.05, 5.896, 16.137], [-7.503, 9.281, 16.18], [1.213, 4.64, 16.112], [-3.439, 3.262, 17.415], [-6.787, 6.601, 17.536], [-10.138, 9.962, 17.471], [-1.446, 5.258, 17.417], [-4.781, 8.61, 17.533], [-8.137, 11.965, 17.472], [-2.103, 7.909, 18.796], [-9.428, 7.255, 18.878], [-0.783, 2.645, 18.756], [-4.112, 5.925, 18.792], [-7.434, 9.264, 18.836], [1.223, 4.642, 18.801], [-0.425, 6.246, 20.262], [-7.795, 5.586, 20.252], [-11.137, 8.973, 20.076], [-2.431, 4.26, 20.196], [-5.8, 7.587, 20.218], [-9.128, 10.959, 20.109]]}, "structure_relaxed_in_r2scan": {"lattice_angstrom": [[4.01, 4.01, 0.0], [-12.029, 8.019, 0.0], [-2.192, 1.958, 34.826]], "species": ["Nb", "Nb", "Nb", "Nb", "Nb", "Nb", "Au", "Au", "Au", "Au", "Au", "Au", "Au", "Au", "Au", "Ga", "Ga", "Ga", "Ga", "Ga", "As", "As", "As", "As", "As", "Ga", "Ga", "Ga", "Ga", "Ga", "As", "As", "As", "As", "As", "Ga", "Ga", "Ga", "Ga", "Ga", "As", "As", "As", "As", "As", "Ga", "Ga", "Ga", "Ga", "Ga", "As", "As", "As", "As", "As", "Ga", "Ga", "Ga", "Ga", "Ga", "As", "As", "As", "As", "As", "Ga", "Ga", "Ga", "Ga", "Ga", "As", "As", "As", "As", "As", "Ga", "Ga", "Ga", "Ga", "Ga", "As", "As", "As", "As", "As", "Ga", "Ga", "Ga", "Au", "Au", "Au", "Au", "Au", "Au", "Au", "Au", "Au", "Au", "Au", "Au", "Nb", "Nb", "Nb", "Nb", "Nb", "Nb", "Au", "Au", "Au", "Au", "Au", "Au", "Au", "Au", "Au", "Au", "Au", "Au", "Nb", "Nb", "Nb", "Nb", "Nb", "Nb", "Au", "Au", "Au", "Au", "Au", "Au", "Au", "Au", "Au", "Au", "Au", "Au"], "cartesian_positions_angstrom": [[-2.94, 2.907, -13.538], [-0.925, 4.937, -13.489], [-7.689, 11.653, -13.441], [-4.394, 8.382, -13.428], [-9.638, 9.708, -13.428], [-6.407, 6.336, -13.403], [-9.021, 6.97, -11.974], [-6.994, 8.966, -12.013], [-3.762, 6.068, -11.877], [-0.258, 2.234, -12.008], [-5.13, 3.318, -11.895], [1.54, 4.433, -12.1], [-2.311, 3.894, -11.076], [3.348, 2.821, -10.81], [-7.195, 4.925, -10.922], [-5.778, 7.066, -10.735], [-10.467, 8.874, -10.854], [-2.025, 6.129, -9.801], [-6.209, 10.049, -9.76], [-1.811, 1.742, -9.893], [-6.105, 4.174, -8.545], [2.142, 3.775, -8.553], [-10.088, 8.11, -8.503], [-5.959, 7.999, -8.48], [-1.998, 3.959, -8.438], [-8.026, 8.021, -7.142], [-4.078, 4.039, -7.112], [0.102, 3.982, -7.129], [-3.968, 8.0, -7.026], [3.998, 4.035, -7.018], [0.008, 2.026, -5.647], [-8.035, 6.032, -5.676], [-8.006, 10.01, -5.673], [0.002, 6.013, -5.712], [-4.016, 6.001, -5.645], [-6.015, 10.024, -4.253], [-2.005, 6.015, -4.253], [-6.015, 6.015, -4.253], [2.005, 2.005, -4.253], [-2.005, 2.005, -4.253], [-10.024, 8.019, -2.835], [-6.015, 4.01, -2.835], [-6.015, 8.019, -2.835], [2.005, 4.01, -2.835], [-2.005, 4.01, -2.835], [-4.01, 8.019, -1.418], [0.0, 4.01, -1.418], [-4.01, 4.01, -1.418], [-8.019, 8.019, -1.418], [0.0, 0.0, -1.418], [-8.019, 6.015, 0.0], [0.0, 6.015, 0.0], [-4.01, 6.015, 0.0], [-8.019, 10.024, 0.0], [0.0, 2.005, 0.0], [-2.005, 6.015, 1.418], [2.005, 2.005, 1.418], [-2.005, 2.005, 1.418], [-6.015, 6.015, 1.418], [-6.015, 10.024, 1.418], [-2.005, 8.019, 2.835], [2.005, 4.01, 2.835], [-2.005, 4.01, 2.835], [-6.015, 8.019, 2.835], [-10.024, 8.019, 2.835], [0.0, 4.01, 4.253], [-8.019, 8.019, 4.253], [0.0, 0.0, 4.253], [-4.01, 4.01, 4.253], [-4.01, 8.019, 4.253], [0.001, 6.012, 5.643], [-8.025, 10.047, 5.681], [0.031, 1.999, 5.645], [-3.998, 6.0, 5.694], [-8.035, 6.016, 5.671], [-6.027, 6.09, 7.087], [-6.026, 10.103, 7.114], [-1.991, 1.981, 7.014], [-1.967, 5.878, 7.11], [2.005, 2.084, 7.126], [-2.113, 7.989, 8.382], [-9.897, 8.107, 8.571], [-6.246, 8.085, 8.54], [1.891, 4.09, 8.519], [-1.741, 3.848, 8.556], [-3.906, 3.931, 9.519], [-0.044, 0.353, 9.739], [-4.33, 8.25, 9.969], [-8.038, 8.407, 10.448], [-6.251, 10.655, 10.93], [-0.921, 2.719, 10.907], [1.168, 4.57, 10.983], [-2.05, 7.89, 11.062], [-4.12, 5.906, 11.133], [-8.987, 10.748, 12.035], [-7.937, 5.686, 12.138], [-11.169, 8.962, 12.143], [-5.988, 7.719, 12.188], [-3.484, 3.226, 12.106], [-1.464, 5.255, 12.158], [-8.558, 8.245, 13.521], [0.296, 3.488, 13.464], [-1.741, 1.47, 13.466], [-6.552, 10.252, 13.588], [-5.309, 5.028, 13.581], [-3.246, 7.082, 13.574], [-7.882, 5.62, 14.868], [-11.2, 8.922, 14.847], [-2.518, 4.281, 14.64], [-5.87, 7.612, 14.898], [-9.183, 10.918, 14.794], [-0.501, 6.292, 14.652], [-2.16, 7.921, 16.112], [-9.552, 7.265, 16.182], [-0.871, 2.626, 16.066], [-4.153, 5.905, 16.121], [-7.56, 9.268, 16.173], [1.149, 4.618, 16.054], [-3.486, 3.272, 17.361], [-6.866, 6.605, 17.521], [-10.219, 9.941, 17.46], [-1.507, 5.248, 17.36], [-4.864, 8.613, 17.52], [-8.204, 11.95, 17.461], [-2.215, 7.966, 18.767], [-9.54, 7.257, 18.846], [-0.834, 2.603, 18.748], [-4.192, 5.953, 18.788], [-7.525, 9.251, 18.838], [1.187, 4.596, 18.733], [-0.494, 6.262, 20.003], [-7.868, 5.61, 20.23], [-11.224, 8.971, 20.119], [-2.486, 4.261, 20.078], [-5.853, 7.596, 20.23], [-9.212, 10.956, 20.105]]}}, {"contact_face": "(0001)", "contact_strains_percent": [3.2, -0.7], "area_angstrom2": 96.5, "formula": "As42Au60Ga48Nb25", "electron_barrier_eV": 0.79, "hole_barrier_eV": 0.43, "interface_energy_J_per_m2": 1.08, "rough_electron_barriers_at_the_semiconductors_upper_and_lower_faces_from_the_field_in_its_middle_eV": [0.74, 0.85], "k_mesh": [4, 2, 1], "largest_force_eV_per_angstrom": 0.079, "relaxation_settled": true, "thickest_mixed_layer_angstrom": 0.0, "contact_atoms": 85, "contact_atoms_over_3.6_angstrom_from_the_semiconductors": 62, "structure_from_the_learned_potential": {"lattice_angstrom": [[-8.019, 0.0, 0.0], [-4.01, -12.029, 0.0], [-0.123, 4.384, 37.373]], "species": ["Au", "Au", "Au", "Au", "Au", "Au", "Au", "Au", "Au", "Au", "Nb", "Nb", "Nb", "Nb", "Nb", "Au", "Au", "Au", "Au", "Au", "Au", "Au", "Au", "Au", "Au", "Ga", "Ga", "Ga", "Ga", "Ga", "Ga", "As", "As", "As", "As", "As", "As", "Ga", "Ga", "Ga", "Ga", "Ga", "Ga", "As", "As", "As", "As", "As", "As", "Ga", "Ga", "Ga", "Ga", "Ga", "Ga", "As", "As", "As", "As", "As", "As", "Ga", "Ga", "Ga", "Ga", "Ga", "Ga", "As", "As", "As", "As", "As", "As", "Ga", "Ga", "Ga", "Ga", "Ga", "Ga", "As", "As", "As", "As", "As", "As", "Ga", "Ga", "Ga", "Ga", "Ga", "Ga", "As", "As", "As", "As", "As", "As", "Ga", "Ga", "Ga", "Ga", "Ga", "Ga", "As", "As", "As", "As", "As", "As", "Ga", "Ga", "Ga", "Ga", "Ga", "Ga", "Au", "Au", "Au", "Au", "Au", "Au", "Au", "Au", "Au", "Au", "Nb", "Nb", "Nb", "Nb", "Nb", "Au", "Au", "Au", "Au", "Au", "Au", "Au", "Au", "Au", "Au", "Nb", "Nb", "Nb", "Nb", "Nb", "Au", "Au", "Au", "Au", "Au", "Au", "Au", "Au", "Au", "Au", "Nb", "Nb", "Nb", "Nb", "Nb", "Au", "Au", "Au", "Au", "Au", "Au", "Au", "Au", "Au", "Au", "Nb", "Nb", "Nb", "Nb", "Nb"], "cartesian_positions_angstrom": [[-8.573, -9.971, -14.583], [-7.232, -2.732, -14.565], [-3.204, -5.145, -14.492], [-4.549, -7.545, -14.372], [-8.516, -5.141, -14.366], [-7.25, -7.559, -14.391], [-0.543, -0.336, -14.472], [-4.522, -2.75, -14.446], [-11.289, -9.958, -14.425], [-3.242, -0.348, -14.473], [-9.923, -7.534, -13.053], [-5.92, -0.35, -13.151], [-6.012, -9.974, -13.123], [-1.817, -2.754, -13.1], [-5.802, -5.094, -13.053], [-8.877, -9.974, -11.885], [-7.163, -2.847, -11.84], [-3.102, -5.001, -11.784], [-8.333, -5.33, -11.626], [-3.62, -9.948, -11.699], [-4.475, -7.323, -11.606], [-4.38, -2.58, -11.701], [-7.238, -7.851, -11.642], [-0.495, -0.526, -11.69], [-7.263, -12.115, -11.698], [-5.882, -10.016, -10.272], [-6.109, -5.857, -10.164], [-2.086, -2.139, -10.246], [-9.955, -6.134, -9.858], [-5.938, -1.953, -9.831], [-10.118, -10.031, -9.732], [-6.025, -7.992, -8.66], [-2.015, -0.032, -8.685], [-1.99, -4.019, -8.555], [-6.0, -4.011, -8.499], [-10.023, -8.04, -8.386], [-6.018, -0.008, -8.408], [-4.107, -8.006, -7.093], [-7.928, -8.027, -7.088], [-8.026, -4.007, -7.089], [-3.978, -4.013, -7.091], [-0.103, -0.018, -7.109], [-7.927, -12.028, -7.106], [-8.012, -6.018, -5.675], [-8.029, -2.005, -5.671], [-4.014, -6.013, -5.668], [-3.998, -2.003, -5.679], [-8.002, -10.032, -5.675], [-4.031, -10.03, -5.69], [-6.015, -10.024, -4.253], [-6.015, -6.015, -4.253], [-10.024, -10.024, -4.253], [-10.024, -6.015, -4.253], [-2.005, -2.005, -4.253], [-6.015, -2.005, -4.253], [-6.015, -8.019, -2.835], [-6.015, -4.01, -2.835], [-10.024, -8.019, -2.835], [-2.005, -4.01, -2.835], [-2.005, 0.0, -2.835], [-6.015, 0.0, -2.835], [-4.01, -12.029, -1.418], [-4.01, -8.019, -1.418], [-8.019, -12.029, -1.418], [-8.019, -8.019, -1.418], [-8.019, -4.01, -1.418], [-4.01, -4.01, -1.418], [-4.01, -10.024, 0.0], [-4.01, -6.015, 0.0], [-8.019, -10.024, 0.0], [-8.019, -6.015, 0.0], [-8.019, -2.005, 0.0], [-4.01, -2.005, 0.0], [-6.015, -2.005, 1.418], [-10.024, -10.024, 1.418], [-2.005, -2.005, 1.418], [-6.015, -10.024, 1.418], [-6.015, -6.015, 1.418], [-2.005, -6.015, 1.418], [-10.024, -12.029, 2.835], [-10.024, -8.019, 2.835], [-6.015, -12.029, 2.835], [-6.015, -8.019, 2.835], [-6.015, -4.01, 2.835], [-2.005, -4.01, 2.835], [-4.01, -4.01, 4.253], [-8.019, -12.029, 4.253], [-8.019, -4.01, 4.253], [-4.01, -12.029, 4.253], [-4.01, -8.019, 4.253], [-8.019, -8.019, 4.253], [-4.017, -2.003, 5.684], [-8.018, -10.012, 5.676], [-8.013, -2.002, 5.684], [-4.015, -10.012, 5.675], [-4.03, -6.031, 5.675], [-8.004, -6.03, 5.676], [-10.028, -6.133, 7.048], [-2.005, -1.972, 7.083], [-10.027, -9.996, 7.083], [-6.016, -9.946, 7.104], [-6.015, -2.006, 7.114], [-6.016, -6.089, 7.127], [-2.003, -4.06, 8.432], [-6.014, -11.958, 8.508], [-6.014, -4.059, 8.505], [-10.026, -12.004, 8.528], [-10.033, -8.042, 8.571], [-6.02, -8.027, 8.68], [-4.023, -4.428, 9.888], [-8.005, -4.426, 9.889], [-8.029, -11.686, 9.906], [-4.002, -11.69, 9.912], [-3.928, -8.036, 10.17], [-8.117, -8.036, 10.162], [-2.006, -2.827, 10.839], [-8.511, -9.995, 11.766], [-3.53, -9.992, 11.769], [-3.565, -6.07, 11.768], [-8.461, -6.073, 11.763], [-6.029, -8.037, 11.913], [-4.616, -3.278, 12.06], [-7.414, -3.275, 12.063], [-3.473, -0.676, 12.086], [-0.543, -0.675, 12.093], [-10.024, -8.001, 13.309], [-6.014, -5.485, 13.388], [-6.022, -10.5, 13.414], [-6.019, -0.856, 13.46], [-2.008, -3.086, 13.578], [-4.644, -7.986, 14.461], [-7.384, -7.993, 14.474], [-8.675, -5.568, 14.486], [-3.349, -5.566, 14.503], [-11.375, -10.407, 14.519], [-8.684, -10.408, 14.524], [-4.664, -3.174, 14.784], [-7.37, -3.171, 14.788], [-0.657, -0.775, 14.794], [-3.36, -0.776, 14.781], [-2.01, -3.162, 16.183], [-6.018, -0.754, 16.067], [-6.024, -10.366, 16.012], [-10.028, -7.985, 15.965], [-6.012, -5.6, 15.996], [-0.649, -0.753, 17.529], [-8.68, -10.378, 17.363], [-4.667, -7.976, 17.321], [-8.667, -5.591, 17.314], [-4.666, -3.181, 17.52], [-3.369, -0.751, 17.493], [-11.386, -10.377, 17.33], [-7.368, -7.987, 17.328], [-3.358, -5.588, 17.366], [-7.37, -3.179, 17.52], [-2.012, -3.169, 18.858], [-6.017, -0.772, 18.878], [-6.024, -10.362, 18.781], [-10.031, -7.981, 18.676], [-6.013, -5.596, 18.782], [-0.646, -0.762, 20.251], [-8.678, -10.398, 20.144], [-4.664, -7.975, 20.106], [-8.671, -5.596, 20.061], [-4.669, -3.183, 20.241], [-3.355, -0.773, 20.182], [-11.385, -10.378, 20.072], [-7.379, -7.999, 20.108], [-3.356, -5.581, 20.159], [-7.382, -3.182, 20.234], [-2.018, -3.151, 21.668], [-6.001, -0.779, 21.613], [-6.01, -10.36, 21.547], [-10.038, -7.988, 21.561], [-6.032, -5.588, 21.52]]}, "structure_relaxed_in_r2scan": {"lattice_angstrom": [[-8.019, 0.0, 0.0], [-4.01, -12.029, 0.0], [-0.136, 4.401, 37.404]], "species": ["Au", "Au", "Au", "Au", "Au", "Au", "Au", "Au", "Au", "Au", "Nb", "Nb", "Nb", "Nb", "Nb", "Au", "Au", "Au", "Au", "Au", "Au", "Au", "Au", "Au", "Au", "Ga", "Ga", "Ga", "Ga", "Ga", "Ga", "As", "As", "As", "As", "As", "As", "Ga", "Ga", "Ga", "Ga", "Ga", "Ga", "As", "As", "As", "As", "As", "As", "Ga", "Ga", "Ga", "Ga", "Ga", "Ga", "As", "As", "As", "As", "As", "As", "Ga", "Ga", "Ga", "Ga", "Ga", "Ga", "As", "As", "As", "As", "As", "As", "Ga", "Ga", "Ga", "Ga", "Ga", "Ga", "As", "As", "As", "As", "As", "As", "Ga", "Ga", "Ga", "Ga", "Ga", "Ga", "As", "As", "As", "As", "As", "As", "Ga", "Ga", "Ga", "Ga", "Ga", "Ga", "As", "As", "As", "As", "As", "As", "Ga", "Ga", "Ga", "Ga", "Ga", "Ga", "Au", "Au", "Au", "Au", "Au", "Au", "Au", "Au", "Au", "Au", "Nb", "Nb", "Nb", "Nb", "Nb", "Au", "Au", "Au", "Au", "Au", "Au", "Au", "Au", "Au", "Au", "Nb", "Nb", "Nb", "Nb", "Nb", "Au", "Au", "Au", "Au", "Au", "Au", "Au", "Au", "Au", "Au", "Nb", "Nb", "Nb", "Nb", "Nb", "Au", "Au", "Au", "Au", "Au", "Au", "Au", "Au", "Au", "Au", "Nb", "Nb", "Nb", "Nb", "Nb"], "cartesian_positions_angstrom": [[-8.557, -9.969, -14.588], [-7.216, -2.738, -14.565], [-3.188, -5.157, -14.508], [-4.522, -7.561, -14.381], [-8.5, -5.138, -14.366], [-7.222, -7.555, -14.389], [-0.511, -0.332, -14.534], [-4.502, -2.755, -14.465], [-11.27, -9.963, -14.417], [-3.221, -0.354, -14.522], [-9.901, -7.549, -13.184], [-5.896, -0.394, -13.31], [-5.992, -10.04, -13.27], [-1.802, -2.702, -13.24], [-5.779, -5.064, -13.194], [-8.996, -10.001, -11.908], [-7.217, -2.928, -11.806], [-2.984, -4.873, -11.797], [-8.216, -5.542, -11.642], [-3.719, -9.862, -11.654], [-4.418, -7.15, -11.602], [-4.375, -2.484, -11.725], [-7.11, -8.056, -11.635], [-0.466, -0.533, -11.746], [-7.232, -12.035, -11.712], [-5.892, -10.047, -10.231], [-6.111, -5.877, -10.113], [-2.085, -2.152, -10.278], [-9.919, -6.12, -9.871], [-5.924, -1.957, -9.845], [-10.147, -10.026, -9.716], [-6.04, -8.008, -8.614], [-2.035, -0.044, -8.659], [-1.984, -4.001, -8.542], [-5.997, -4.016, -8.476], [-10.036, -8.016, -8.372], [-6.038, -0.018, -8.396], [-4.101, -8.004, -7.079], [-7.956, -8.024, -7.068], [-8.024, -4.007, -7.083], [-3.973, -4.006, -7.086], [-0.105, -0.018, -7.098], [-7.954, -12.027, -7.096], [-8.014, -6.012, -5.664], [-8.03, -2.008, -5.664], [-4.013, -6.006, -5.662], [-4.0, -2.0, -5.671], [-8.01, -10.031, -5.664], [-4.031, -10.029, -5.682], [-6.015, -10.024, -4.253], [-6.015, -6.015, -4.253], [-10.024, -10.024, -4.253], [-10.024, -6.015, -4.253], [-2.005, -2.005, -4.253], [-6.015, -2.005, -4.253], [-6.015, -8.019, -2.835], [-6.015, -4.01, -2.835], [-10.024, -8.019, -2.835], [-2.005, -4.01, -2.835], [-2.005, 0.0, -2.835], [-6.015, 0.0, -2.835], [-4.01, -12.029, -1.418], [-4.01, -8.019, -1.418], [-8.019, -12.029, -1.418], [-8.019, -8.019, -1.418], [-8.019, -4.01, -1.418], [-4.01, -4.01, -1.418], [-4.01, -10.024, 0.0], [-4.01, -6.015, 0.0], [-8.019, -10.024, 0.0], [-8.019, -6.015, 0.0], [-8.019, -2.005, 0.0], [-4.01, -2.005, 0.0], [-6.015, -2.005, 1.418], [-10.024, -10.024, 1.418], [-2.005, -2.005, 1.418], [-6.015, -10.024, 1.418], [-6.015, -6.015, 1.418], [-2.005, -6.015, 1.418], [-10.024, -12.029, 2.835], [-10.024, -8.019, 2.835], [-6.015, -12.029, 2.835], [-6.015, -8.019, 2.835], [-6.015, -4.01, 2.835], [-2.005, -4.01, 2.835], [-4.01, -4.01, 4.253], [-8.019, -12.029, 4.253], [-8.019, -4.01, 4.253], [-4.01, -12.029, 4.253], [-4.01, -8.019, 4.253], [-8.019, -8.019, 4.253], [-4.015, -2.006, 5.682], [-8.011, -10.014, 5.67], [-8.017, -2.006, 5.681], [-4.021, -10.014, 5.669], [-4.032, -6.031, 5.667], [-7.995, -6.03, 5.666], [-10.023, -6.146, 7.023], [-2.006, -1.993, 7.094], [-10.027, -10.022, 7.065], [-6.016, -9.957, 7.115], [-6.017, -2.02, 7.104], [-6.014, -6.095, 7.135], [-2.001, -4.093, 8.432], [-6.021, -11.982, 8.496], [-6.014, -4.055, 8.495], [-10.035, -12.021, 8.504], [-10.02, -8.059, 8.53], [-6.011, -8.034, 8.69], [-4.012, -4.462, 9.865], [-8.014, -4.466, 9.871], [-8.041, -11.694, 9.891], [-4.009, -11.685, 9.898], [-3.887, -8.065, 10.145], [-8.133, -8.066, 10.148], [-2.001, -2.728, 10.817], [-8.49, -10.004, 11.779], [-3.545, -9.998, 11.776], [-3.561, -6.119, 11.762], [-8.464, -6.128, 11.764], [-6.005, -8.012, 12.002], [-4.568, -3.345, 12.043], [-7.458, -3.342, 12.047], [-3.524, -0.703, 12.076], [-0.506, -0.696, 12.09], [-10.028, -8.023, 13.336], [-6.012, -5.446, 13.45], [-6.016, -10.499, 13.489], [-6.02, -0.8, 13.605], [-2.006, -3.032, 13.589], [-4.646, -7.963, 14.529], [-7.387, -7.962, 14.514], [-8.68, -5.541, 14.499], [-3.35, -5.542, 14.508], [-11.376, -10.384, 14.528], [-8.679, -10.381, 14.543], [-4.659, -3.141, 14.76], [-7.368, -3.14, 14.761], [-0.655, -0.751, 14.801], [-3.361, -0.749, 14.778], [-2.006, -3.151, 16.222], [-6.017, -0.759, 16.177], [-6.019, -10.365, 16.06], [-10.025, -7.969, 16.01], [-6.01, -5.558, 16.04], [-0.648, -0.749, 17.532], [-8.673, -10.366, 17.37], [-4.663, -7.963, 17.337], [-8.666, -5.573, 17.324], [-4.659, -3.172, 17.502], [-3.366, -0.746, 17.488], [-11.383, -10.369, 17.335], [-7.364, -7.968, 17.327], [-3.354, -5.572, 17.361], [-7.367, -3.169, 17.5], [-2.007, -3.163, 18.846], [-6.016, -0.763, 18.899], [-6.014, -10.364, 18.794], [-10.028, -7.972, 18.674], [-6.008, -5.571, 18.797], [-0.645, -0.75, 20.269], [-8.666, -10.384, 20.16], [-4.658, -7.966, 20.104], [-8.665, -5.573, 20.086], [-4.661, -3.171, 20.247], [-3.354, -0.762, 20.188], [-11.375, -10.374, 20.094], [-7.372, -7.98, 20.099], [-3.348, -5.568, 20.176], [-7.375, -3.163, 20.242], [-2.008, -3.152, 21.608], [-5.997, -0.751, 21.561], [-6.002, -10.364, 21.472], [-10.025, -7.98, 21.466], [-6.022, -5.575, 21.456]]}}, {"contact_face": "(11-20)", "contact_strains_percent": [-0.7, -2.5], "area_angstrom2": 64.3, "formula": "As35Au36Ga32Nb17", "electron_barrier_eV": 0.65, "hole_barrier_eV": 0.58, "interface_energy_J_per_m2": 1.19, "rough_electron_barriers_at_the_semiconductors_upper_and_lower_faces_from_the_field_in_its_middle_eV": [0.74, 0.56], "k_mesh": [4, 4, 1], "largest_force_eV_per_angstrom": 0.065, "relaxation_settled": true, "thickest_mixed_layer_angstrom": 1.6, "contact_atoms": 53, "contact_atoms_over_3.6_angstrom_from_the_semiconductors": 32, "structure_from_the_learned_potential": {"lattice_angstrom": [[8.019, 0.0, 0.0], [0.0, 8.019, 0.0], [-0.9, -0.664, 38.274]], "species": ["Nb", "Nb", "Nb", "Au", "Au", "Au", "Au", "Au", "Au", "Au", "Au", "Au", "Nb", "Nb", "Au", "Nb", "Au", "Au", "As", "As", "As", "Ga", "Ga", "Ga", "Ga", "As", "As", "As", "As", "Ga", "Ga", "Ga", "Ga", "As", "As", "As", "As", "Ga", "Ga", "Ga", "Ga", "As", "As", "As", "As", "Ga", "Ga", "Ga", "Ga", "As", "As", "As", "As", "Ga", "Ga", "Ga", "Ga", "As", "As", "As", "As", "Ga", "Ga", "Ga", "Ga", "As", "As", "As", "As", "Ga", "Ga", "Ga", "Ga", "As", "As", "As", "As", "Ga", "Ga", "Ga", "Ga", "As", "As", "As", "Au", "Nb", "Au", "As", "Nb", "Au", "Au", "Au", "Au", "Au", "Au", "Au", "Au", "Au", "Au", "Nb", "Nb", "Nb", "Nb", "Nb", "Nb", "Au", "Au", "Au", "Au", "Au", "Au", "Nb", "Nb", "Nb", "Au", "Au", "Au", "Au", "Au", "Au"], "cartesian_positions_angstrom": [[2.752, 6.589, -15.75], [2.753, 1.24, -15.697], [2.755, 3.916, -15.67], [0.132, 5.27, -15.572], [0.126, 2.569, -15.498], [5.353, 7.986, -15.459], [5.402, 5.324, -15.472], [5.36, 2.642, -15.457], [0.09, 7.929, -15.362], [1.939, 5.34, -13.378], [3.472, 7.869, -13.354], [2.005, 2.461, -13.307], [7.347, 3.978, -13.248], [6.344, 1.412, -13.142], [4.583, 4.057, -13.061], [6.146, 6.642, -13.02], [0.666, 7.947, -12.621], [4.04, 1.825, -11.506], [4.086, 6.047, -11.454], [8.01, 5.711, -11.383], [-0.019, 2.251, -11.351], [2.125, 2.033, -9.977], [5.904, 1.938, -9.961], [2.04, 6.013, -9.916], [6.016, 6.046, -9.858], [5.998, 3.972, -8.556], [1.984, 0.022, -8.549], [2.017, 4.005, -8.52], [6.044, 0.011, -8.463], [8.01, 4.011, -7.118], [4.015, 4.015, -7.089], [3.992, 8.013, -7.098], [0.025, 8.01, -7.058], [4.009, 6.014, -5.676], [4.007, 2.002, -5.683], [8.019, 5.997, -5.672], [8.025, 2.014, -5.68], [6.015, 2.005, -4.253], [6.015, 6.015, -4.253], [2.005, 2.005, -4.253], [2.005, 6.015, -4.253], [6.015, 4.01, -2.835], [6.015, 0.0, -2.835], [2.005, 4.01, -2.835], [2.005, 0.0, -2.835], [0.0, 0.0, -1.418], [0.0, 4.01, -1.418], [4.01, 0.0, -1.418], [4.01, 4.01, -1.418], [0.0, 2.005, 0.0], [0.0, 6.015, 0.0], [4.01, 2.005, 0.0], [4.01, 6.015, 0.0], [2.005, 6.015, 1.418], [2.005, 2.005, 1.418], [6.015, 6.015, 1.418], [6.015, 2.005, 1.418], [2.005, 0.0, 2.835], [2.005, 4.01, 2.835], [6.015, 0.0, 2.835], [6.015, 4.01, 2.835], [4.01, 4.01, 4.253], [4.01, 0.0, 4.253], [8.019, 4.01, 4.253], [8.019, 0.0, 4.253], [3.998, 6.01, 5.675], [4.014, 2.009, 5.669], [8.018, 6.014, 5.685], [8.018, 2.004, 5.674], [2.009, 2.012, 7.074], [6.0, 6.0, 7.087], [6.013, 2.016, 7.092], [2.003, 6.028, 7.107], [5.961, 8.011, 8.499], [2.033, 4.001, 8.515], [2.088, 0.028, 8.517], [5.995, 4.007, 8.543], [0.003, 0.042, 9.755], [0.016, 3.954, 9.888], [4.01, 3.901, 10.002], [4.059, 0.08, 10.063], [0.284, 6.088, 11.277], [3.798, 5.982, 11.398], [7.91, 1.911, 11.397], [3.839, 2.013, 11.591], [7.934, 4.096, 12.891], [1.639, 0.821, 13.059], [2.423, 3.536, 13.176], [1.96, 6.074, 13.272], [4.385, 7.803, 13.318], [5.218, 4.67, 13.291], [6.254, 1.88, 13.347], [7.074, 7.017, 13.372], [0.414, 2.012, 15.459], [3.268, 4.539, 15.508], [0.478, 4.683, 15.578], [3.226, 1.856, 15.559], [0.517, 7.358, 15.656], [3.224, 7.195, 15.708], [5.855, 0.554, 15.731], [5.878, 5.932, 15.744], [5.887, 3.289, 15.737], [1.852, 3.265, 17.925], [1.866, 5.942, 17.969], [1.852, 0.594, 17.956], [7.238, 1.932, 17.972], [7.21, 4.607, 17.988], [7.228, 7.284, 18.051], [4.53, 1.929, 18.001], [4.498, 4.599, 17.979], [4.549, 7.278, 18.071], [5.884, 3.268, 20.35], [5.851, 5.94, 20.417], [5.843, 0.602, 20.424], [3.214, 1.933, 20.356], [3.238, 4.599, 20.357], [3.183, 7.279, 20.364], [0.503, 1.925, 20.343], [0.533, 4.598, 20.306], [0.456, 7.272, 20.428]]}, "structure_relaxed_in_r2scan": {"lattice_angstrom": [[8.019, 0.0, 0.0], [0.0, 8.019, 0.0], [-0.938, -0.671, 38.265]], "species": ["Nb", "Nb", "Nb", "Au", "Au", "Au", "Au", "Au", "Au", "Au", "Au", "Au", "Nb", "Nb", "Au", "Nb", "Au", "Au", "As", "As", "As", "Ga", "Ga", "Ga", "Ga", "As", "As", "As", "As", "Ga", "Ga", "Ga", "Ga", "As", "As", "As", "As", "Ga", "Ga", "Ga", "Ga", "As", "As", "As", "As", "Ga", "Ga", "Ga", "Ga", "As", "As", "As", "As", "Ga", "Ga", "Ga", "Ga", "As", "As", "As", "As", "Ga", "Ga", "Ga", "Ga", "As", "As", "As", "As", "Ga", "Ga", "Ga", "Ga", "As", "As", "As", "As", "Ga", "Ga", "Ga", "Ga", "As", "As", "As", "Au", "Nb", "Au", "As", "Nb", "Au", "Au", "Au", "Au", "Au", "Au", "Au", "Au", "Au", "Au", "Nb", "Nb", "Nb", "Nb", "Nb", "Nb", "Au", "Au", "Au", "Au", "Au", "Au", "Nb", "Nb", "Nb", "Au", "Au", "Au", "Au", "Au", "Au"], "cartesian_positions_angstrom": [[2.766, 6.57, -15.757], [2.763, 1.216, -15.65], [2.806, 3.924, -15.682], [0.159, 5.244, -15.634], [0.168, 2.559, -15.524], [5.37, 7.982, -15.418], [5.434, 5.316, -15.491], [5.405, 2.636, -15.494], [0.101, 7.903, -15.436], [1.886, 5.343, -13.392], [3.486, 7.832, -13.325], [1.982, 2.447, -13.317], [7.257, 4.0, -13.346], [6.307, 1.445, -13.103], [4.495, 4.04, -13.129], [6.193, 6.589, -12.99], [0.672, 7.965, -12.687], [4.027, 1.834, -11.521], [4.053, 6.045, -11.496], [8.036, 5.702, -11.376], [0.014, 2.281, -11.395], [2.147, 2.031, -9.958], [5.921, 1.951, -10.002], [2.044, 6.025, -9.91], [6.029, 6.069, -9.908], [5.999, 3.99, -8.58], [1.965, 0.024, -8.521], [2.014, 4.014, -8.508], [6.043, 0.023, -8.481], [8.001, 4.021, -7.128], [4.02, 4.016, -7.101], [3.994, 8.017, -7.11], [0.004, 8.006, -7.048], [4.012, 6.018, -5.678], [4.01, 2.004, -5.682], [8.012, 5.996, -5.662], [8.023, 2.021, -5.68], [6.015, 2.005, -4.253], [6.015, 6.015, -4.253], [2.005, 2.005, -4.253], [2.005, 6.015, -4.253], [6.015, 4.01, -2.835], [6.015, 0.0, -2.835], [2.005, 4.01, -2.835], [2.005, 0.0, -2.835], [0.0, 0.0, -1.418], [0.0, 4.01, -1.418], [4.01, 0.0, -1.418], [4.01, 4.01, -1.418], [0.0, 2.005, 0.0], [0.0, 6.015, 0.0], [4.01, 2.005, 0.0], [4.01, 6.015, 0.0], [2.005, 6.015, 1.418], [2.005, 2.005, 1.418], [6.015, 6.015, 1.418], [6.015, 2.005, 1.418], [2.005, 0.0, 2.835], [2.005, 4.01, 2.835], [6.015, 0.0, 2.835], [6.015, 4.01, 2.835], [4.01, 4.01, 4.253], [4.01, 0.0, 4.253], [8.019, 4.01, 4.253], [8.019, 0.0, 4.253], [3.997, 6.017, 5.672], [4.009, 2.013, 5.673], [8.021, 6.015, 5.688], [8.015, 2.005, 5.676], [2.001, 2.017, 7.097], [5.997, 6.016, 7.094], [6.01, 2.019, 7.102], [2.009, 6.029, 7.124], [5.985, 8.024, 8.509], [1.995, 4.012, 8.534], [2.097, 0.028, 8.529], [5.954, 4.02, 8.533], [0.023, 0.066, 9.802], [-0.049, 4.018, 9.904], [3.979, 3.857, 10.016], [4.075, 0.042, 10.079], [0.287, 6.132, 11.309], [3.843, 5.934, 11.385], [7.991, 2.0, 11.377], [3.869, 1.967, 11.613], [7.95, 4.074, 12.918], [1.704, 0.797, 13.184], [2.481, 3.544, 13.169], [1.977, 6.075, 13.26], [4.427, 7.728, 13.317], [5.228, 4.6, 13.259], [6.268, 1.825, 13.311], [7.115, 7.04, 13.393], [0.365, 1.964, 15.465], [3.255, 4.53, 15.512], [0.465, 4.651, 15.578], [3.157, 1.851, 15.542], [0.533, 7.322, 15.68], [3.229, 7.191, 15.696], [5.841, 0.501, 15.709], [5.877, 5.927, 15.696], [5.894, 3.303, 15.695], [1.844, 3.221, 17.887], [1.863, 5.94, 17.958], [1.853, 0.572, 17.981], [7.215, 1.918, 17.961], [7.194, 4.596, 17.966], [7.218, 7.268, 18.042], [4.503, 1.905, 17.927], [4.482, 4.579, 17.95], [4.537, 7.254, 18.057], [5.889, 3.251, 20.316], [5.86, 5.925, 20.384], [5.836, 0.592, 20.416], [3.228, 1.918, 20.318], [3.246, 4.587, 20.331], [3.207, 7.266, 20.377], [0.513, 1.905, 20.316], [0.542, 4.579, 20.259], [0.476, 7.259, 20.391]]}}, {"contact_face": "(10-10)", "contact_strains_percent": [5.0, -0.2], "area_angstrom2": 80.4, "formula": "As35Au47Ga39Nb18", "electron_barrier_eV": 0.62, "hole_barrier_eV": 0.6, "interface_energy_J_per_m2": 1.11, "rough_electron_barriers_at_the_semiconductors_upper_and_lower_faces_from_the_field_in_its_middle_eV": [0.54, 0.7], "k_mesh": [6, 2, 1], "largest_force_eV_per_angstrom": 0.116, "relaxation_settled": true, "thickest_mixed_layer_angstrom": 0.1, "contact_atoms": 65, "contact_atoms_over_3.6_angstrom_from_the_semiconductors": 43, "structure_from_the_learned_potential": {"lattice_angstrom": [[4.01, 4.01, 0.0], [-12.029, 8.019, 0.0], [-2.013, 2.91, 35.77]], "species": ["Nb", "Nb", "Nb", "Nb", "Nb", "Nb", "Au", "Au", "Au", "Au", "Au", "Au", "Au", "Au", "Au", "Au", "Au", "Ga", "Ga", "Ga", "Ga", "Ga", "As", "As", "As", "As", "As", "Ga", "Ga", "Ga", "Ga", "Ga", "As", "As", "As", "As", "As", "Ga", "Ga", "Ga", "Ga", "Ga", "As", "As", "As", "As", "As", "Ga", "Ga", "Ga", "Ga", "Ga", "As", "As", "As", "As", "As", "Ga", "Ga", "Ga", "Ga", "Ga", "As", "As", "As", "As", "As", "Ga", "Ga", "Ga", "Ga", "Ga", "As", "As", "As", "As", "As", "Ga", "Ga", "Ga", "Ga", "Ga", "As", "As", "As", "As", "As", "Au", "Ga", "Ga", "Ga", "Ga", "Au", "Au", "Au", "Au", "Au", "Au", "Au", "Au", "Au", "Au", "Au", "Nb", "Nb", "Nb", "Nb", "Nb", "Nb", "Au", "Au", "Au", "Au", "Au", "Au", "Au", "Au", "Au", "Au", "Au", "Au", "Nb", "Nb", "Nb", "Nb", "Nb", "Nb", "Au", "Au", "Au", "Au", "Au", "Au", "Au", "Au", "Au", "Au", "Au", "Au"], "cartesian_positions_angstrom": [[-0.692, 0.705, -14.242], [-10.047, 7.989, -14.259], [-3.375, 1.342, -14.191], [-7.36, 7.253, -14.249], [-4.68, 6.612, -14.2], [-2.018, 5.978, -14.13], [-4.032, 3.971, -12.94], [-6.691, 4.767, -12.757], [-1.36, 3.205, -12.768], [-9.202, 5.961, -12.424], [1.142, 1.991, -12.411], [-11.684, 7.28, -12.02], [1.93, 4.583, -11.781], [-8.407, 8.686, -12.039], [-0.641, 5.666, -11.579], [-5.978, 7.387, -11.782], [-3.403, 6.303, -11.617], [-5.166, 5.901, -9.829], [-6.329, 9.996, -10.102], [-9.694, 10.048, -10.108], [-2.84, 2.118, -9.855], [-2.053, 6.017, -9.542], [-6.024, 7.989, -8.646], [-10.017, 8.017, -8.667], [2.015, 4.034, -8.65], [-5.952, 4.09, -8.37], [-2.06, 3.924, -8.38], [-8.044, 7.998, -7.172], [-4.061, 8.121, -7.116], [-12.001, 8.04, -7.181], [0.057, 3.9, -7.119], [-4.004, 4.003, -6.908], [0.012, 1.953, -5.67], [-8.032, 6.059, -5.667], [-8.018, 10.025, -5.741], [-0.001, 5.931, -5.658], [-4.009, 6.088, -5.66], [-6.015, 10.024, -4.253], [-2.005, 6.015, -4.253], [-6.015, 6.015, -4.253], [2.005, 2.005, -4.253], [-2.005, 2.005, -4.253], [-10.024, 8.019, -2.835], [-6.015, 4.01, -2.835], [-6.015, 8.019, -2.835], [2.005, 4.01, -2.835], [-2.005, 4.01, -2.835], [-4.01, 8.019, -1.418], [0.0, 4.01, -1.418], [-4.01, 4.01, -1.418], [-8.019, 8.019, -1.418], [0.0, 0.0, -1.418], [-8.019, 6.015, 0.0], [0.0, 6.015, 0.0], [-4.01, 6.015, 0.0], [-8.019, 10.024, 0.0], [0.0, 2.005, 0.0], [-2.005, 6.015, 1.418], [2.005, 2.005, 1.418], [-2.005, 2.005, 1.418], [-6.015, 6.015, 1.418], [-6.015, 10.024, 1.418], [-2.005, 8.019, 2.835], [2.005, 4.01, 2.835], [-2.005, 4.01, 2.835], [-6.015, 8.019, 2.835], [-10.024, 8.019, 2.835], [0.0, 4.01, 4.253], [-8.019, 8.019, 4.253], [0.0, 0.0, 4.253], [-4.01, 4.01, 4.253], [-4.01, 8.019, 4.253], [0.036, 6.022, 5.685], [-8.026, 10.02, 5.665], [0.02, 2.017, 5.679], [-4.022, 6.008, 5.7], [-8.057, 6.006, 5.669], [2.024, 2.052, 7.091], [-6.05, 9.961, 7.087], [-1.972, 6.012, 7.088], [-1.96, 2.053, 7.118], [-6.076, 5.971, 7.092], [-10.04, 8.007, 8.43], [-1.909, 4.049, 8.569], [-2.11, 7.991, 8.541], [2.078, 4.061, 8.616], [-6.08, 7.951, 8.632], [-4.027, 4.36, 9.908], [0.098, 4.804, 9.928], [-4.092, 6.976, 9.883], [0.131, 0.252, 9.969], [-8.174, 7.623, 9.922], [-5.17, 9.307, 11.033], [1.09, 2.524, 11.11], [-8.048, 9.94, 11.147], [-2.446, 8.446, 11.314], [-1.625, 3.46, 11.388], [-0.434, 6.283, 11.954], [-3.308, 5.816, 12.262], [-5.866, 6.971, 12.399], [1.889, 4.818, 12.492], [-11.399, 8.217, 12.493], [-8.616, 7.578, 12.432], [-3.995, 8.922, 13.698], [-0.037, 2.823, 13.757], [-6.648, 9.562, 13.724], [-9.406, 10.24, 13.75], [-5.323, 4.276, 13.823], [-2.699, 3.515, 13.883], [-11.389, 8.254, 15.161], [-8.725, 7.546, 15.094], [1.996, 4.957, 15.204], [-0.67, 5.565, 14.794], [-3.354, 6.191, 14.991], [-6.043, 6.875, 15.094], [1.348, 2.575, 16.36], [-8.028, 9.883, 16.318], [-1.294, 3.348, 16.361], [-4.036, 3.825, 16.364], [-6.714, 4.507, 16.322], [-5.364, 9.214, 16.32], [0.638, 5.213, 17.75], [-0.682, 0.55, 17.766], [-2.006, 5.9, 17.664], [-4.671, 6.559, 17.639], [-7.375, 7.223, 17.656], [-10.045, 7.9, 17.713], [1.315, 2.559, 19.05], [-8.018, 9.976, 19.012], [-1.37, 3.206, 19.047], [-4.07, 3.802, 19.04], [-6.723, 4.522, 19.008], [-5.352, 9.276, 19.006], [1.984, 4.886, 20.599], [-11.383, 8.226, 20.531], [-0.683, 5.544, 20.54], [-3.354, 6.19, 20.264], [-6.02, 6.893, 20.16], [-8.692, 7.591, 20.284]]}, "structure_relaxed_in_r2scan": {"lattice_angstrom": [[4.01, 4.01, 0.0], [-12.029, 8.019, 0.0], [-1.998, 2.913, 35.734]], "species": ["Nb", "Nb", "Nb", "Nb", "Nb", "Nb", "Au", "Au", "Au", "Au", "Au", "Au", "Au", "Au", "Au", "Au", "Au", "Ga", "Ga", "Ga", "Ga", "Ga", "As", "As", "As", "As", "As", "Ga", "Ga", "Ga", "Ga", "Ga", "As", "As", "As", "As", "As", "Ga", "Ga", "Ga", "Ga", "Ga", "As", "As", "As", "As", "As", "Ga", "Ga", "Ga", "Ga", "Ga", "As", "As", "As", "As", "As", "Ga", "Ga", "Ga", "Ga", "Ga", "As", "As", "As", "As", "As", "Ga", "Ga", "Ga", "Ga", "Ga", "As", "As", "As", "As", "As", "Ga", "Ga", "Ga", "Ga", "Ga", "As", "As", "As", "As", "As", "Au", "Ga", "Ga", "Ga", "Ga", "Au", "Au", "Au", "Au", "Au", "Au", "Au", "Au", "Au", "Au", "Au", "Nb", "Nb", "Nb", "Nb", "Nb", "Nb", "Au", "Au", "Au", "Au", "Au", "Au", "Au", "Au", "Au", "Au", "Au", "Au", "Nb", "Nb", "Nb", "Nb", "Nb", "Nb", "Au", "Au", "Au", "Au", "Au", "Au", "Au", "Au", "Au", "Au", "Au", "Au"], "cartesian_positions_angstrom": [[-0.68, 0.669, -14.242], [-10.043, 7.995, -14.256], [-3.43, 1.317, -14.188], [-7.36, 7.299, -14.251], [-4.613, 6.652, -14.194], [-2.016, 5.986, -14.133], [-4.024, 3.986, -12.924], [-6.686, 4.793, -12.706], [-1.355, 3.194, -12.727], [-9.188, 5.986, -12.403], [1.147, 2.001, -12.406], [-11.675, 7.291, -11.989], [1.913, 4.584, -11.83], [-8.391, 8.716, -12.022], [-0.635, 5.681, -11.594], [-5.941, 7.415, -11.84], [-3.396, 6.307, -11.608], [-5.17, 5.917, -9.84], [-6.272, 9.975, -10.087], [-9.753, 10.075, -10.1], [-2.854, 2.103, -9.852], [-2.024, 6.016, -9.549], [-6.026, 7.99, -8.602], [-10.02, 8.023, -8.652], [2.015, 4.04, -8.608], [-5.949, 4.101, -8.362], [-2.073, 3.915, -8.366], [-8.042, 8.009, -7.158], [-4.047, 8.117, -7.104], [-12.005, 8.032, -7.164], [0.036, 3.908, -7.109], [-4.009, 4.007, -6.898], [0.015, 1.956, -5.661], [-8.035, 6.062, -5.66], [-8.019, 10.027, -5.719], [-0.006, 5.935, -5.646], [-4.005, 6.09, -5.645], [-6.015, 10.024, -4.253], [-2.005, 6.015, -4.253], [-6.015, 6.015, -4.253], [2.005, 2.005, -4.253], [-2.005, 2.005, -4.253], [-10.024, 8.019, -2.835], [-6.015, 4.01, -2.835], [-6.015, 8.019, -2.835], [2.005, 4.01, -2.835], [-2.005, 4.01, -2.835], [-4.01, 8.019, -1.418], [0.0, 4.01, -1.418], [-4.01, 4.01, -1.418], [-8.019, 8.019, -1.418], [0.0, 0.0, -1.418], [-8.019, 6.015, 0.0], [0.0, 6.015, 0.0], [-4.01, 6.015, 0.0], [-8.019, 10.024, 0.0], [0.0, 2.005, 0.0], [-2.005, 6.015, 1.418], [2.005, 2.005, 1.418], [-2.005, 2.005, 1.418], [-6.015, 6.015, 1.418], [-6.015, 10.024, 1.418], [-2.005, 8.019, 2.835], [2.005, 4.01, 2.835], [-2.005, 4.01, 2.835], [-6.015, 8.019, 2.835], [-10.024, 8.019, 2.835], [0.0, 4.01, 4.253], [-8.019, 8.019, 4.253], [0.0, 0.0, 4.253], [-4.01, 4.01, 4.253], [-4.01, 8.019, 4.253], [0.026, 6.024, 5.691], [-8.029, 10.021, 5.659], [0.023, 2.014, 5.664], [-4.029, 6.003, 5.703], [-8.052, 6.009, 5.666], [2.02, 2.054, 7.086], [-6.049, 9.956, 7.081], [-1.988, 6.016, 7.112], [-1.95, 2.067, 7.104], [-6.079, 5.957, 7.109], [-10.056, 8.009, 8.395], [-1.853, 4.046, 8.565], [-2.192, 7.977, 8.556], [2.089, 4.074, 8.584], [-6.101, 7.96, 8.628], [-4.023, 4.254, 9.85], [0.145, 4.764, 9.963], [-4.152, 6.935, 9.916], [0.124, 0.256, 9.965], [-8.194, 7.617, 9.91], [-5.152, 9.266, 11.016], [1.093, 2.55, 11.103], [-8.035, 9.938, 11.137], [-2.374, 8.401, 11.289], [-1.715, 3.487, 11.354], [-0.487, 6.151, 12.047], [-3.348, 5.866, 12.232], [-5.906, 6.934, 12.358], [1.939, 4.875, 12.425], [-11.382, 8.222, 12.476], [-8.632, 7.577, 12.411], [-4.044, 8.904, 13.66], [0.024, 2.887, 13.706], [-6.634, 9.558, 13.686], [-9.395, 10.262, 13.711], [-5.317, 4.284, 13.815], [-2.697, 3.522, 13.877], [-11.388, 8.254, 15.145], [-8.719, 7.567, 15.078], [1.991, 4.93, 15.142], [-0.669, 5.58, 14.863], [-3.337, 6.202, 14.957], [-6.029, 6.892, 15.058], [1.361, 2.567, 16.325], [-8.019, 9.893, 16.3], [-1.294, 3.299, 16.323], [-4.034, 3.869, 16.351], [-6.728, 4.528, 16.276], [-5.368, 9.234, 16.283], [0.652, 5.22, 17.734], [-0.677, 0.572, 17.75], [-2.004, 5.895, 17.623], [-4.671, 6.557, 17.621], [-7.369, 7.232, 17.639], [-10.03, 7.915, 17.711], [1.339, 2.564, 19.008], [-7.992, 9.964, 18.992], [-1.357, 3.221, 19.004], [-4.055, 3.826, 19.016], [-6.707, 4.527, 18.958], [-5.331, 9.274, 18.964], [1.997, 4.896, 20.509], [-11.361, 8.246, 20.484], [-0.682, 5.547, 20.483], [-3.345, 6.204, 20.252], [-6.009, 6.895, 20.136], [-8.679, 7.589, 20.28]]}}], "notes_on_the_results": {"notes": ["in cell 3 the two interfaces together are rich in the semiconductor's anions, as the search could choose among a face's endings and add atoms; a real contact with fewer to draw on could have another barrier", "in 1 of its 4 cells the two crystals have mixed, so the interface isn't abrupt: the barrier there is that of the mixed layer found, and not of the contact's own crystal and face, and the interface energy includes the heat of that reaction, as far as this thin cell and short search let it go", "the search could add or remove atoms at the chemical potentials given, as if from a reservoir, and the interface energy includes what that gained; had the two crystals been their only source, with pure elements left over, the same cells would give 1.40 J/m², or less if those elements reacted in turn", "the calculated gap is 0.2 to 0.4 eV narrower than the measured one"]}, "run_times": ["structure search with the learned potential PET-MAD, 6 runs (89 to 175 atoms): 343 to 676 s each on 16 vCPUs (AMD EPYC, Intel Xeon).", "r²SCAN relaxation in our DFT code, 4 runs (120 to 175 atoms): 261 to 1,022 s each on 16 vCPUs (AMD EPYC).", "r²SCAN single point in our DFT code (136 atoms): 913 s on 16 vCPUs (AMD EPYC).", "r²SCAN single point in our DFT code (175 atoms): 276 s on 60 vCPUs (Intel Xeon).", "r²SCAN single point in our DFT code, 2 runs (120 to 139 atoms): 211 to 223 s each on 16 vCPUs (AMD EPYC)."]}